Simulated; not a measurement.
{"formula": "Mg(HSeO3)2", "space_group": "P2_1/c", "property": "band gap under pressure", "method": {"name": "r²SCAN, from cells of slightly less and more volume with the shape and atoms relaxed, at 0 K", "program": "dft", "known_error": "In our tests of r²SCAN on nine mostly stiff crystals without moments, the gap's dE/d ln V was on average 1.0 eV from the measured one and its dE/dP 7 meV per GPa, though a soft crystal's error per GPa can be many times that."}, "notes": ["The remaining notes are on the crystal's structure and ground state.", "The gap in r²SCAN is typically 20 to 30% too narrow, by our tests."], "structure": {"cell": {"a": 5.575, "b": 5.259, "c": 10.552, "beta": 120.9}, "sites": [["Mg", "2a", 0, 0, 0], ["H", "4e", 0.2968, 0.0394, 0.5273], ["Se", "4e", 0.3226, 0.6824, 0.3348], ["O", "4e", 0.1745, 0.5753, 0.7202], ["O", "4e", 0.2572, 0.7527, 0.9714], ["O", "4e", 0.3141, 0.2165, 0.5677]], "relaxed_in": "r²SCAN", "starting_structure": "a calculated one from the Materials Project"}, "values": {"gap_slope_with_pressure_meV_per_GPa": -32.5, "gap_slope_with_log_volume_eV": 1.35, "least_direct_gap_slope_with_log_volume_eV": 1.4, "hydrostatic_bulk_modulus_GPa": 41.6}, "ground_state": {"method": "r²SCAN", "program": "dft", "energy_above_hull_meV_per_atom": 0, "band_gap_eV": 4.89, "magnetic_order": "none"}, "notes_on_the_results": {"notes": ["With 2% less and more volume (steps of 0.02 in ln V), and the shape and atoms relaxed, the pressure changes by +0.87 and −0.80 GPa, which is a bulk modulus of 41.6 GPa. Each 1% of volume changes a by 0.30%, b by 0.48% and c by 0.23%, and the angles too.", "The r²SCAN gap changes by −28 meV when squeezed and by +26 meV when stretched, so dE/d ln V is 1.35 eV and dE/dP is −32.5 meV per GPa.", "The least direct gap changes by −30 meV when squeezed and by +26 meV when stretched, so its dE/d ln V is 1.40 eV and its dE/dP is −33.5 meV per GPa."]}, "run_times": {"this_property": ["r²SCAN relaxation in a fixed cell, 7 runs (22 atoms, 150 k-points): from 14 s (2 steps) to 30 s (7 steps) on 16 vCPUs (AMD EPYC), summing to 2.8 min.", "r²SCAN single point with band energies, 3 runs (22 atoms, 36 k-points, bands at 43 k-points): 8 to 12 s each on 16 vCPUs (AMD EPYC), summing to 29 s.", "Together these used 52 vCPU-minutes."]}}